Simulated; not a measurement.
{"formula": "AgVSe2", "space_group": "Pbcm", "property": "magnetic ground state among collinear orders", "method": {"name": "r²SCAN", "program": "dft", "known_error": "On insulators without a U in our tests, it told rightly whether a magnet has a net moment or is an antiferromagnet in 124 of 135, missed measured ordered moments by 0.4 μB on average, and gave an order to 9 of 22 that really have none. Its competing phases and elements may have used any of our builds. Put on one zero, their energies agreed within 0.13 meV per atom in nine of ten, but about one magnetic run in fifty ended in another state."}, "notes": ["The moments are spins alone, and a site's is that within a sphere whose radius is about 0.4 of its atom's shortest bond."], "caution": "Some of these results are doubtful; see the notes after them.", "values": {"magnetic_order": "antiferromagnetic", "kind_of_order_is_decided_in_this_method": true, "net_moment_μB_per_formula_unit": 0.0, "site_moments_μB": {"V": [1.53, -1.53], "Se": [0.04, -0.04]}, "list_of_orders": [{"order": "the ground state's order (spins opposed in 2/3 of the V–V pairs at 3.49 Å, 1/3 at 6.05 Å and 2/3 at 8.26 Å)", "energy_meV_per_magnetic_atom": -177}, {"order": "spins opposed in 2/3 of the V–V pairs at 3.49 Å, 1/3 at 6.05 Å and 1/3 at 8.26 Å", "energy_meV_per_magnetic_atom": -172}, {"order": "spins opposed in 2/3 of the V–V pairs at 3.49 Å, 2/3 at 6.05 Å and 2/3 at 8.26 Å", "energy_meV_per_magnetic_atom": -156}, {"order": "spins opposed in 2/3 of the V–V pairs at 3.49 Å, 2/3 at 6.05 Å and 1/3 at 8.26 Å", "energy_meV_per_magnetic_atom": -152}, {"order": "parallel spins", "energy_meV_per_magnetic_atom": 0}]}, "structure": {"cell": {"a": 3.498, "b": 6.048, "c": 16.023}, "sites": [["Ag", "4c", 0.2405, 0.25, 0], ["V", "4d", 0.255, 0.5656, 0.25], ["Se", "8e", 0.247, 0.2334, 0.1554]], "relaxed_in": "r²SCAN", "starting_structure": "a calculated one from the Alexandria database"}, "ground_state": {"method": "r²SCAN", "program": "dft", "energy_above_hull_meV_per_atom": 85}, "notes_on_the_results": {"notes": ["By their coarse meshes of k-points, the list's energies can be several meV off.", "The crystal's relaxation began in space group P6_3/mmc with 8 atoms in the primitive cell, and didn't keep that symmetry.", "Another structure of this formula, one built by analogy with a form of AgCrSe₂, in space group Cm, lies 26 meV per atom below the crystal.", "Spins are parallel out to 3.48 Å, and opposed in all of the V–V pairs at 3.50 Å. The spins form (102) layers 1.6 Å apart, two up and two down. In the usual hexagonal axes of the undistorted crystal, they are (114) layers.", "This is the lowest state found from 17 collinear starts. The list's distances and energies, per V, are from rougher runs with fewer k-points, on one structure close to the final one. With the two compared states relaxed and with the full k-points, this state lies 134 meV per V below the state without moments. The list leaves out further states, from +3.9 up. In the list, the states at −152 and 0 are metals.", "By our own fit to the orders' energies, the V–V pairs at 3.49 Å favour opposed spins, yet this order has 1/3 of them parallel. So a non-collinear order, which this search leaves out, is likely to be lower.", "Without a U, the gap in r²SCAN of a compound with moments on an open d shell can be several times too narrow."]}}